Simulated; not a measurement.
{"formula": "CaIr2Zn5", "space_group": "Immm", "property": "relaxed structure and formation energy", "method": {"name": "r²SCAN", "program": "our DFT code", "known_error": "On alloys and other crystals with few anions or none in our tests, it missed measured formation enthalpies by 0.05 eV per atom and volumes by 1.5% on average. Its competing phases and elements may have used any of our builds. Put on one zero, their energies agreed within 0.13 meV per atom in nine of ten, but about one magnetic run in fifty ended in another state."}, "notes": ["A learned potential took the relaxation's first steps, and DFT finished it. No distortion of lower symmetry was looked for, except any that an order of spins or orbitals brings, so the crystal may be unstable against one.", "The values with spin–orbit coupling rest on a further run, with no atom moved. All the others leave it out. In our tests on six compounds, our DFT code and VASP differed by 0.01 eV per atom on average in the coupling's effect on the formation energy.", "The hull is built from a list of measured and predicted phases of these elements, in the same method. Most of those were relaxed by a learned potential and then loosely by DFT, which in a few left the potential's cell as it was.", "In our tests the cohesive energies of 22 transition metals missed by 0.4 eV per atom on average, and a compound carries its elements' errors in proportion.", "The states at the Fermi level are averaged over about 0.1 eV.", "A label such as Zn1 counts that element's sites, in the structure's order.", "The formation energy is relative to fcc Ca, fcc Ir and hcp Zn.", "Our list of phases has no other structure of this formula, so none was compared."], "structure": {"cell": {"a": 4.035, "b": 7.45, "c": 9.572}, "sites": [["Ca", "2a", 0, 0, 0], ["Ir", "4j", 0.5, 0, 0.2472], ["Zn", "2d", 0.5, 0, 0.5], ["Zn", "8l", 0, 0.1815, 0.3328]], "relaxed_in": "r²SCAN", "before_relaxation": {"source": "a calculated one from the Alexandria database", "space_group": "Immm", "cell": {"a": 4.077, "b": 7.554, "c": 9.609}, "sites": [["Ca", "2a", 0, 0, 0], ["Ir", "4j", 0.5, 0, 0.2447], ["Zn", "2d", 0.5, 0, 0.5], ["Zn", "8l", 0, 0.1813, 0.3349]]}}, "values": {"formation_energy_eV_per_atom": -0.267, "energy_above_hull_meV_per_atom": 108, "cohesive_energy_eV_per_atom": 3.23, "band_gap_eV": 0.0, "states_at_fermi_level_per_eV_per_atom": 0.33, "unenhanced_sommerfeld_coefficient_mJ_per_K2_per_mol_of_atoms": 0.78, "density_g_per_cm3": 8.67, "volume_Å3_per_atom": 17.98, "magnetic_order": "none", "formation_energy_with_spin_orbit_eV_per_atom": -0.255, "band_gap_with_spin_orbit_eV": 0.0, "states_at_fermi_level_with_spin_orbit_per_eV_per_atom": 0.35, "dimensions_of_bonding": 3, "is_polar": false, "nearest_neighbours_Å": {"Ir–Zn": 2.42, "Ca–Ir": 3.11}, "neighbours": {"Ca": "4 Ir at 3.11 Å and 14 Zn (4 at 3.46, 8 at 3.50 and 2 at 3.72 Å)", "Ir": "7 Zn (1 at 2.42, 2 at 2.49 and 4 at 2.56 Å) and 2 Ca at 3.11 Å", "Zn1": "2 Ir at 2.42 Å (180° apart), 8 Zn at 2.91 Å and 2 Ca at 3.72 Å", "Zn2": "3 Ir (1 at 2.49 and 2 at 2.56 Å), 6 Zn at 2.70 to 3.20 Å and 3 Ca (1 at 3.46 and 2 at 3.50 Å)"}, "lowest_mixture_of_other_formulas": [{"formula": "Ca2Ir3Zn14", "space_group": "R-3m", "share_of_atoms": 0.452, "formation_energy_eV_per_atom": -0.333, "structure_is_from": "our own calculations"}, {"formula": "CaIr2Zn3", "space_group": "P6/mmm", "share_of_atoms": 0.393, "formation_energy_eV_per_atom": -0.429, "structure_is_by_analogy": true}, {"formula": "CaIr4Zn8", "space_group": "I4/mmm", "share_of_atoms": 0.155, "formation_energy_eV_per_atom": -0.36, "structure_is_from": "Alexandria"}], "energy_above_that_mixture_meV_per_atom": 108}, "notes_on_the_results": {"notes": ["No lower state came from starting with parallel or opposed spins."]}, "run_times": {"relaxation_and_ground_state": ["The learned potential PET-MAD, first guess at the structure, which DFT may not use (8 atoms): 9 s on 4 vCPUs (Intel Xeon).", "Our DFT code, r²SCAN single point, 7 runs (8 atoms): from 10 s (72 k-points, spin-polarised) to 22 s (288 k-points, spin-polarised, light settings) on 4 vCPUs (AMD EPYC), summing to 1.8 min.", "Our DFT code, r²SCAN single point, 4 runs (16 atoms, 144 k-points, spin-polarised, light settings): 10 to 13 s each on 16 vCPUs (AMD EPYC), summing to 46 s.", "Our DFT code, r²SCAN relaxation, 2 runs (8 atoms): 12 s (288 k-points, 7 steps) and 15 s (640 k-points, 5 steps) on 16 vCPUs (AMD EPYC).", "Our DFT code, r²SCAN single point with band energies (8 atoms, 288 k-points, bands at 244 k-points): 11 s on 16 vCPUs (AMD EPYC).", "Our DFT code, r²SCAN single point with density of states (8 atoms, 135 k-points, 1,080-point k-mesh for the density of states): 25 s on 4 vCPUs (AMD EPYC).", "Our DFT code, r²SCAN+SOC single point with density of states (8 atoms, 135 k-points, 1,080-point k-mesh for the density of states): 23 s on 16 vCPUs (AMD EPYC).", "Together these used 38 vCPU-minutes."]}}